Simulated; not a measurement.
{"material": "a (001) superlattice of rutile TiO₂ and HfO₂, with 5 and 1 planes of cations in turn, stress-free", "wanted": "its permittivity, soft modes and gap, as a capacitor's dielectric", "series": ["a (001) superlattice of rutile TiO₂ and another oxide, with 5 and 1 planes of cations in turn, stress-free: that oxide changes", "a (001) superlattice of rutile TiO₂ and HfO₂, stress-free: the number of planes of each changes", "a (hkl) superlattice of rutile TiO₂ and HfO₂, with 5 and 1 planes of cations in turn, stress-free: the layers' plane changes"], "method": "Plane-wave PAW DFT in VASP 6.6.1 (a patched build, r10), at 0 K and without spin, in a neutral periodic cell, Ti₁₀Hf₂O₂₄. It has a cutoff of 600 eV, mostly the GW potentials, a correction for Pulay stress, and 8 k-points, moved a quarter of a step off Γ. The learned potential PET-MAD searched for distortions from 34 shaken starts, and PBEsol relaxed its lowest minimum. Each functional relaxed the atoms and the lattice itself, and went on downhill wherever a vibration at Γ was unstable, alone or with a strain, whose stiffness was taken from the learned potential. So only distortions with this cell's period were tried. Force constants are by central differences: along all 105 directions in PBEsol, and along the soft and polar ones (17 in r²SCAN+rVV10 and 21 in the LDA) in the others, with PBEsol's between the rest. Optical permittivities and Born charges are by perturbation theory, which VASP doesn't have for meta-GGAs. So each permittivity that is labelled r²SCAN+rVV10 has that functional's structure and forces, but PBEsol's optical part and Born charges on that structure. For fields of 1 MV/cm, the atoms are relaxed at fixed strain under the field's forces on their zero-field Born charges, with the symmetry that the field leaves. Gaps are on a finer mesh through Γ. A hybrid's is for the r²SCAN+rVV10 structure, as PBEsol's gap there plus the hybrid's change from it on a coarse mesh. The dielectric-dependent hybrid is PBE0 with its share of exact exchange set to 1 over PBEsol's mean optical permittivity there.", "definitions": "Permittivities are relative and at fixed strain, for one domain with classical ions at 0 K, and have no part from moving walls, hopping defects or carriers. a, b and c are the conventional axes of the ideal rutile structure, as this cell deforms them. Where it shears them, values along a, b and c are along the three perpendicular directions that lie nearest to them. A mean is a third of the trace. A numerical range is for every force constant being 0.1 eV/Å² stiffer or softer, and a permittivity is given as over a value where a direction that carries a dipole is too flat to resolve. The permittivity between two fields is the change in electric displacement over the change in field, each applied to the relaxed cell. An axis's soft mode is the lowest transverse vibration that gives at least a tenth of the ions' permittivity along it, or else the one that gives most. Where several give about a tenth, a slight change in the forces can change which that is. A negative frequency is an imaginary one. A polar distortion is one that allows a polarisation which the ions on their ideal sites wouldn't, and may be only a dopant's off-centring. Shifts are from the nearest ideal sites, less the anions' mean shift. Their polarisation has no part from the electrons, and includes that of the atoms that move around a dopant or vacancy, which isn't ferroelectricity. Space groups hold within 0.012 Å, and coordinations are Hoppe's effective ones. A cell's framework is the bonds of the cations on Ti's sites, up to 1.3 times each one's mean length. The cell counts as its phase while it keeps most of the ideal framework's bonds, gains few others, and keeps roughly its shape, so it may be tilted, distorted, or rebuilt around a dopant.", "known_errors": ["Against measurements, where the first method is judged by marks that were set beforehand. In these checks alone, a cell with any polar distortion counts as having a 1/ε of 0, since none of the measured crystals is ferroelectric.", "1/ε of rutile, anatase, SnO₂ and GeO₂ at room temperature, in r²SCAN+rVV10, PBEsol and the LDA: 7 values are off by a mean 27%, 31% and 21%, or with signs −23%, −31% and −19% (mark 20%). That misses.", "1/ε of rutile, titanates and BaZrO₃ under 50 K, in r²SCAN+rVV10, PBEsol and the LDA: 6 values are off by a mean 32%, 49% and 31%, or with signs −27%, −49% and −2.7% (mark 20%). That misses.", "1/ε between undoped oxides or their axes, in r²SCAN+rVV10, PBEsol and the LDA: 20 changes are off by 23%, 24% and 26% of their mean size (mark 50%); the sign is right in 20, 20 and 20 of 20 (mark 80%). That passes. Scored again afterwards, with each polar cell's own permittivity: 20 changes are off by 24%, 26% and 26% of their mean size; the sign is right in 20, 19 and 20 of 20.", "SrTiO₃'s permittivity between ±1 MV/cm at room temperature, from a fit that is probably extrapolated, and which of two directions in rutile a field lowers more, in r²SCAN+rVV10, PBEsol and the LDA: 1 value is off by 39%, 54% and 17%, or with signs 39%, 54% and 17% (mark 30%); the sign is right in 1, 1 and 1 of 1 (mark 100%). That misses.", "Undoped oxides' soft modes at room temperature, in r²SCAN+rVV10, PBEsol and the LDA: 11 values are off by a mean 17%, 27% and 15%, or with signs −14%, −27% and −9% (mark 15%). That misses.", "Undoped oxides' lattice constants at room temperature, in r²SCAN+rVV10, PBEsol and the LDA: 12 values are off by a mean 0.2%, 0.3% and 1.2%, or with signs −0.2%, −0.3% and −1.2% (mark 0.5%). That passes.", "Undoped oxides' optical permittivity, which for the first method is PBEsol's on its structure, in r²SCAN+rVV10, PBEsol and the LDA: 7 values are off by a mean 15%, 16% and 15%, or with signs 15%, 16% and 15% (mark 10%). That misses.", "Undoped oxides' gaps, mostly optical ones, in HSE06, the dielectric-dependent hybrid, r²SCAN+rVV10, PBEsol and the LDA: 18 values are off by a mean 8%, 6%, 29%, 42% and 40%, or with signs −2.6%, 3.0%, −29%, −42% and −40% (mark 10%); 11 changes are off by 38%, 20%, 38%, 48% and 43% of their mean size (mark 50%); the sign is right in 10, 11, 10, 9 and 10 of 11 (mark 80%). That passes.", "No superlattice has a check against measurements.", "Undoped rutile TiO₂ is much too soft here. Its permittivity in r²SCAN+rVV10 is about 270 along a and 440 along c, against a measured 90 and 167 at room temperature, and 115 and 251 at 4 K (Samara and Peercy). So it probably turns polar too readily with strain or dopants. In PBEsol even the stress-free crystal distorts, by its vibration at (½, ½, ¼), which the real one doesn't.", "A ferroelectric cell's permittivity is that of one frozen domain. So a dopant or strain that makes it more polar can lower it here, and yet raise it at room temperature, by bringing the Curie point nearer. No such permittivity has a check against measurements.", "A finer k-mesh moved a soft mode's force constant by up to 0.1 eV/Å² in rutile, anatase and SrTiO₃, which is about 3% of a permittivity of 100, and 30% of one of 1,000. Equivalent axes can differ by as much. Four cases were repeated whole on finer meshes, which moved their gaps by under 1%.", "In the first 63 repeats in Quantum ESPRESSO, with other potentials, PBEsol's 1/ε differed by a median 3%. Soft crystals differed more: KTaO₃'s permittivity was about 330 here and 2,500 there, and BaO's 109 and 75.", "The learned potential slightly favours polar forms. Of the first 135 cells that were searched again from another seed, two ended lower, by 1 and 4 meV per formula unit. "], "doubts": ["Some of these results are doubtful; see the notes after them."], "principal_static_permittivities": {"LDA": [130, 336, 496]}, "its_share_of_the_ions'_permittivity": {"LDA": [0.66, 0.66, 0.72]}, "gap_eV": {"LDA": 1.97, "HSE06": 3.58, "dielectric-dependent hybrid": 3.29}, "dielectric-dependent_hybrid's_share_of_exact_exchange": 0.141, "space_group": {"r²SCAN+rVV10": "C2/m", "PBEsol": "C2/m", "LDA": "C2/m"}, "a_b_c_A": {"LDA": [4.594, 4.594, 2.969]}, "angles_deg": {"LDA": [90.0, 90.0, 90.4]}, "volume_per_formula_unit_A3": {"LDA": 31.33}, "changes": {"from": "rutile TiO₂, stress-free", "the gap, in eV": {"LDA": 0.13, "HSE06": 0.18, "dielectric-dependent hybrid": 0.29, "methods_agree_on_the_sign": "yes"}}, "notes_on_the_results": {"doubts": ["In r²SCAN+rVV10 and PBEsol a vibration that carries a dipole is so soft that the static permittivity normal to the layers is uncertain by more than 20%."]}, "run_times": ["a search with the learned potential PET-MAD (36 atoms): 185 s on 16 vCPUs (AMD EPYC).", "PBEsol relaxation in VASP, 2 runs (36 atoms): 255 to 583 s each on 32 vCPUs (AMD EPYC).", "PBEsol forces on displaced atoms in VASP, 2 runs (36 atoms): 1,288 to 1,726 s each on 32 vCPUs (AMD EPYC, Intel Xeon).", "r²SCAN+rVV10 relaxation in VASP (36 atoms): 671 s on 32 vCPUs (AMD EPYC).", "PBEsol permittivity and Born charges by perturbation theory in VASP, 2 runs (36 atoms): 1,155 to 1,723 s each on 32 vCPUs (AMD EPYC, Intel Xeon).", "r²SCAN+rVV10 forces on displaced atoms in VASP, 2 runs (36 atoms): 1,065 to 1,664 s each on 32 vCPUs (AMD EPYC).", "r²SCAN+rVV10 relaxation under constant forces in VASP, 3 runs (36 atoms): 712 to 1,382 s each on 32 vCPUs (AMD EPYC, Intel Xeon).", "r²SCAN+rVV10 levels on a fine mesh in VASP (36 atoms): 619 s on 32 vCPUs (Intel Xeon).", "PBEsol relaxation under constant forces in VASP (36 atoms): 544 s on 32 vCPUs (AMD EPYC).", "PBEsol levels on a fine mesh in VASP, 2 runs (36 atoms): 260 to 437 s each on 32 vCPUs (Intel Xeon).", "LDA relaxation in VASP (36 atoms): 886 s on 32 vCPUs (AMD EPYC).", "LDA forces on displaced atoms in VASP, 2 runs (36 atoms): 675 to 711 s each on 32 vCPUs (AMD EPYC, Intel Xeon).", "LDA permittivity and Born charges by perturbation theory in VASP (36 atoms): 1,349 s on 32 vCPUs (AMD EPYC).", "LDA relaxation under constant forces in VASP (36 atoms): 676 s on 32 vCPUs (Intel Xeon).", "LDA levels on a fine mesh in VASP (36 atoms): 319 s on 32 vCPUs (Intel Xeon).", "HSE06 single point in VASP (36 atoms): 2,826 s on 32 vCPUs (AMD EPYC).", "dielectric-dependent hybrid single point in VASP (36 atoms): 1,830 s on 32 vCPUs (Intel Xeon)."]}